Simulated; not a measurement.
{"formula": "LiTaO3", "space_group": "P4mm", "property": "spin–orbit splittings at the band edges", "method": {"name": "r²SCAN with spin–orbit coupling", "program": "dft", "known_error": "In our tests on 11 semiconductors with no atom heavier than tellurium, r²SCAN's split-off energies were typically 5% under the measured ones (in Carrier and Wei, arXiv:cond-mat/0403409), while its gaps are usually too narrow, and its spin splittings have had only one test against measurement (Sakano et al., arXiv:1205.3005)."}, "notes": ["The bands, and so the gap, were made self-consistent with spin–orbit coupling, with no atom moved.", "The remaining notes are on the crystal's structure and ground state.", "The gap in r²SCAN is typically 20 to 30% too narrow, by our tests."], "values": {"r²SCAN_gap_without_the_coupling_eV": 2.81, "r²SCAN_gap_with_the_coupling_eV": 2.79, "valence_top_at": "A", "conduction_bottom_at": "Γ", "valence_spin_splitting_meV": 0, "valence_spin_splitting_coefficient_α_eV_Å": "under 0.05", "conduction_spin_splitting_meV": 0, "conduction_spin_splitting_coefficient_α_eV_Å": "under 0.05"}, "measured": ["Measured on LiTaO3 (R3c): band gap 4.7 eV.", "Measured on LiTaO3 (R3c): band gap 4.8 eV (powder, UV-vis diffuse reflectance)."], "structure": {"cell": {"a": 3.916, "c": 4.022}, "sites": [["Li", "1a", 0, 0, 0], ["Ta", "1b", 0.5, 0.5, 0.2644], ["O", "1b", 0.5, 0.5, 0.7168], ["O", "2c", 0.5, 0, 0.1911]], "relaxed_in": "r²SCAN", "starting_structure": "a calculated one from the Open Quantum Materials Database"}, "ground_state": {"method": "r²SCAN", "program": "dft", "energy_above_hull_meV_per_atom": 93, "magnetic_order": "none"}, "notes_on_the_results": {"notes": ["Without the coupling, neither edge is a threefold level that lies clear of the other bands, so no split-off energy is given.", "Spins at the valence edge: the band's two branches lie within 1 meV of each other. Near A they have no splitting that is linear in k, or one with a coefficient under 0.05 eV Å.", "Spins at the conduction edge: the band's two branches lie within 1 meV of each other. Near Γ they have no splitting that is linear in k, or one with a coefficient under 0.05 eV Å.", "The remaining notes are on the crystal's structure and ground state.", "The crystal lies 93 meV per atom above another structure of this formula, a measured one (COD 2101846) in space group R3c."]}, "run_times": {"this_property": ["r²SCAN+SOC single point with band energies (5 atoms, 128 k-points, with a search for the band edges over many further k-points): 15 s on 4 vCPUs (AMD EPYC)."]}}